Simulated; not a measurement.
{"material": "amorphous Si₅₄K₃₀B₁₆ oxide", "nominal_atomic_percent": {"B": 6.48, "K": 12.15, "O": 59.51, "Si": 21.86}, "how_its_cells_were_made": "The learned potential PET-MAD-S 1.6 cooled 6 melts of about 100 atoms (starting temperature 4000 to 4500 K) at 110 to 120 K/ps, with its pressure corrected to DFT's, to 45% of their starting temperature, and then to 300 K in a few ps. VASP, in r²SCAN+rVV10 without spin, then relaxed each glass's atoms and volume at 0 K. Springs kept the hot anions from pairing. So fast a quench leaves more disorder than a real glass has, and the composition may really crystallise or unmix.", "caution": "Some of these results are doubtful; see the notes after them.", "cell": "Number 2 of 6. One cell's values scatter about the glass's.", "atoms_in_the_cell": {"B": 7, "K": 13, "O": 61, "Si": 22}, "structure": {"method": "A learned potential's quench, last relaxed in r²SCAN+rVV10 by our DFT code.", "cubic_cell_side_angstrom": 11.698, "positions_angstrom": {"B": [[2.73, 1.35, 11.56], [7.28, 5.96, 5.16], [6.37, 8.63, 10.51], [7.72, 2.04, 5.3], [10.53, 6.09, 11.63], [6.3, 11.49, 2.91], [7.05, 10.1, 4.95]], "K": [[8.26, 7.62, 7.54], [3.43, 2.81, 8.72], [4.59, 4.65, 5.38], [0.88, 9.88, 7.02], [5.66, 0.09, 10.92], [4.44, 6.36, 9.12], [0.14, 0.4, 10.79], [10.1, 3.41, 8.79], [4.58, 10.92, 7.24], [2.7, 9.19, 10.8], [0.11, 3.53, 0.95], [10.53, 1.22, 3.43], [4.14, 4.42, 0.86]], "O": [[0.81, 6.99, 6.42], [2.56, 1.05, 2.92], [11.0, 7.56, 9.19], [10.38, 3.84, 4.64], [2.71, 2.12, 5.29], [6.28, 1.04, 2.3], [8.16, 9.14, 4.91], [1.8, 7.78, 1.63], [3.57, 3.59, 3.17], [7.43, 3.18, 8.74], [7.83, 4.84, 10.65], [10.74, 8.52, 5.41], [1.0, 4.58, 5.75], [1.84, 10.18, 2.77], [6.95, 7.32, 10.5], [1.42, 8.02, 4.23], [2.31, 2.54, 11.62], [9.04, 5.09, 2.74], [7.57, 2.6, 4.07], [7.16, 11.17, 3.9], [7.3, 2.31, 11.19], [6.75, 5.72, 3.85], [8.24, 0.78, 7.97], [8.76, 1.16, 5.48], [3.63, 10.8, 4.5], [3.07, 0.17, 11.35], [5.59, 1.24, 8.44], [10.05, 2.28, 11.12], [11.13, 8.62, 2.32], [11.03, 5.39, 10.57], [7.14, 9.6, 11.17], [5.24, 8.9, 9.91], [7.13, 10.83, 6.25], [9.31, 6.68, 11.65], [11.14, 11.3, 1.45], [9.02, 9.7, 1.29], [8.72, 5.85, 5.24], [7.08, 6.15, 1.2], [0.95, 3.01, 3.62], [1.23, 11.69, 4.94], [5.79, 9.39, 4.86], [8.66, 1.9, 1.67], [0.36, 5.25, 8.23], [0.18, 2.11, 6.0], [5.32, 10.59, 2.52], [10.08, 10.45, 3.7], [6.78, 3.75, 2.01], [2.02, 0.65, 7.45], [5.32, 3.96, 10.3], [3.81, 8.5, 3.22], [6.56, 6.2, 6.21], [11.09, 6.27, 4.13], [9.75, 10.67, 6.36], [0.04, 8.56, 11.51], [9.63, 9.57, 10.34], [8.51, 0.06, 11.4], [1.75, 6.69, 10.06], [11.38, 6.27, 1.02], [2.93, 5.39, 7.32], [0.42, 10.01, 9.4], [6.88, 2.35, 6.32]], "Si": [[6.84, 3.58, 10.24], [9.79, 5.29, 4.18], [7.76, 6.26, 11.41], [0.22, 7.79, 1.19], [7.31, 2.29, 2.5], [9.67, 9.67, 5.03], [0.15, 7.4, 5.01], [11.14, 8.98, 10.04], [2.21, 8.6, 2.96], [8.48, 11.67, 6.58], [0.33, 6.28, 9.53], [0.21, 3.42, 5.03], [6.93, 1.85, 7.92], [8.63, 10.15, 11.48], [2.57, 2.53, 3.68], [2.3, 11.38, 3.74], [4.69, 9.76, 3.77], [1.57, 1.2, 6.06], [8.73, 1.66, 0.01], [7.41, 5.2, 2.47], [10.4, 10.1, 2.11], [1.41, 5.55, 6.99]]}}, "density": {"method": "The volume that VASP's r²SCAN+rVV10 gave after the learned potential's quench.", "known_error": "It was 4% from the measured density (root mean square) in 45 oxide glasses and dense films.", "g_per_cm3": 2.26}, "thermal_conductivity": {"method": "Calculated by the harmonic theory of Allen and Feldman, in r²SCAN+rVV10 without spin, by our plane-wave PAW DFT code. That relaxed the cell's atoms again at its volume, to 0.003 eV/Å, and found its force constants by perturbation theory, at 500 eV and Γ. They were interpolated to 4×4×4 wavevectors, with the long-ranged forces of the Born charges. A mode's diffusivity sums its couplings to the others by the heat flux, and we gave that sum's delta function a Gaussian's standard deviation of 1.3 meV, which is four spacings of the lower half of the modes. The modes have Bose–Einstein statistics, and the structure is frozen at every temperature. Anharmonicity, the long free paths of sound waves, any electrons' heat and a film's interfaces are left out.", "known_error": "It usually reads low, and it failed its check on films. For about 55 bulk oxide glasses at room temperature, it gave a median 0.8 of the measured value, and 0.65 to 1.1 for eight in ten. About a quarter of those were measured as diffusivities, which we multiplied by our own heat capacities. For 19 oxide and nitride films the median was 0.8 too, but that range was 0.5 to 1.6, and it predicted the changes between one laboratory's films no better than assuming none. In–Zn and In–Ga–Zn oxides read 0.45 to 0.75, and no oxide of Hf or Zr could be checked. Other temperatures are nearly unchecked, and the cold values can be much lower still, as Si₃N₄'s was at 100 K.", "at_300_k_w_per_m_k": 0.536, "along_x_y_and_z_at_300_k_w_per_m_k": [0.487, 0.608, 0.513], "by_temperature_w_per_m_k": {"100 K": 0.312, "150 K": 0.398, "200 K": 0.458, "250 K": 0.502, "300 K": 0.536, "400 K": 0.584, "500 K": 0.615, "600 K": 0.635}}, "dielectric_response": {"method": "Perturbation theory in r²SCAN+rVV10 by our DFT code, on a shifted 2×2×2 mesh, with the ions' part from the harmonic modes at Γ. One soft mode can dominate that part in a cell.", "known_error": "These weren't themselves checked against measurements. In 356 oxide cells both constants were a median 2% above those of a method in VASP, whose static constant erred by about 25% against measured oxides. That one was 1.6 to 1.8 times too high for five of nine films with much La or Zr, and only 0.4 to 0.6 of the four highest measured constants, those of Nb₂O₅, SrTa₂O₆, LaLuO₃ and a bismuth borate.", "electronic_dielectric_constant": 2.19, "static_dielectric_constant": 6.25, "mean_born_charges_e": {"B": 1.96, "K": 1.17, "O": -1.56, "Si": 3.01}}, "notes_on_the_results": {"caution": ["In this cell, as last relaxed in r²SCAN+rVV10 by our DFT code, boron has only two neighbours within 2 Å at 1 of 7 sites. The learned potential's fast quench often leaves such atoms, which a real glass needn't have. In r²SCAN+rVV10, cells with them typically have a harmonic mode at 1,800 to 2,100 cm⁻¹, which cells without them lack."]}, "run_times": ["r²SCAN+rVV10 relaxation, perturbation theory with a field and Allen–Feldman sums in our DFT code (103 atoms): 568 s on 16 vCPUs (AMD EPYC)."]}